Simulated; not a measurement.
{"formula": "CaEuRh2Sn4", "space_group": "Amm2", "property": "electric field gradients and quadrupole couplings", "method": {"name": "r²SCAN", "program": "dft", "known_error": "In our tests on 74 crystals, none a known magnet or with a U, 83 quadrupole couplings lay typically 10% from the measured ones, but small ones can be far off, and in four salts with nearly degenerate d orbitals Fe's Mössbauer splittings were mostly 1.6 to 3 times too large."}, "notes": ["The gradients are for atoms at rest. Vzz is the tensor's principal value of largest size. A coupling is the size of eQVzz/h, for the isotope's tabulated quadrupole moment Q (Stone, IAEA, INDC(NDS)-0833, 2021). A site's number counts its element's sites in the structure's order.", "Spin–orbit coupling is left out, which can move the gradients at and beside Eu and Sn. In our tests it moved some heavy elements' by next to nothing, and Bi's in Bi₂Se₃ by over half.", "We haven't compared a gradient at Eu with measurement, so the known error doesn't cover it.", "The gradients are those of the magnetic state, whose order, uneven filling of the orbitals or slight distortion can give a site a gradient or an asymmetry that the structure's symmetry forbids. Where it makes a site's atoms differ, the largest is given. An NQR line leaves out the hyperfine field of that order, which would split it.", "The remaining notes are on the crystal's structure and ground state.", "r²SCAN puts Eu's filled 4f levels too high, which narrows the gap of a compound of divalent Eu or closes it, and its volume can be 5% too small.", "r²SCAN can choose the wrong magnetic order in a metal."], "caution": "Some of these results are doubtful; see the notes after them.", "structure": {"cell": {"a": 7.462, "b": 4.388, "c": 11.095}, "sites": [["Ca", "2a", 0, 0, 0], ["Eu", "2b", 0.5, 0, 0.1299], ["Rh", "2a", 0, 0, 0.2747], ["Rh", "2b", 0.5, 0, 0.8552], ["Sn", "4c", 0.201, 0, 0.7134], ["Sn", "4c", 0.2969, 0, 0.4183]], "relaxed_in": "r²SCAN", "starting_structure": "a calculated one from the Open Quantum Materials Database"}, "values": {"sites": {"Ca": {"Vzz_1e21_V_per_m2": -2.31, "asymmetry": 0.72, "Vzz_axis": "along c (towards a neighbouring Rh)", "isotope": "43Ca", "quadrupole_coupling_size_MHz": 2.28, "highest_NQR_line_MHz": 0.461}, "Eu": {"Vzz_1e21_V_per_m2": -10.9, "asymmetry": 0.88, "isotope": "151Eu", "quadrupole_coupling_size_MHz": 239, "highest_NQR_line_MHz": 64.4}, "Rh1": {"Vzz_1e21_V_per_m2": -4.0, "asymmetry": 0.84}, "Rh2": {"Vzz_1e21_V_per_m2": -4.31, "asymmetry": 0.79}, "Sn1": {"Vzz_1e21_V_per_m2": 15.8, "asymmetry": 0.29}, "Sn2": {"Vzz_1e21_V_per_m2": 13.1, "asymmetry": 0.37}}}, "ground_state": {"method": "r²SCAN", "program": "dft", "energy_above_hull_meV_per_atom": 1, "magnetic_order": "antiferromagnetic", "kind_of_order_is_decided_in_this_method": false}, "notes_on_the_results": {"notes": ["At Eu, Rh1, Rh2, Sn1 and Sn2, a coarser mesh of k-points may change the gradient by up to a quarter, or by 0.04 × 10²¹ V/m² where it is small.", "Where the asymmetry is near 1, Vzz's sign and axis say little.", "The remaining notes are on the crystal's structure and ground state.", "The magnetic order is undecided, since the lowest states are too close to rank with confidence."]}, "run_times": {"this_property": ["r²SCAN single point with electric field gradients, 2 runs (16 atoms, spin-polarised): 5.9 min (280 k-points) and 9.3 min (576 k-points) on 16 vCPUs (Intel Xeon)."]}}